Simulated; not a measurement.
{"formula": "LaCu3S3", "space_group": "P-31m", "property": "spin–orbit splittings at the band edges", "method": {"name": "r²SCAN with spin–orbit coupling", "program": "dft", "known_error": "In our tests on 11 semiconductors with no atom heavier than tellurium, r²SCAN's split-off energies were typically 5% under the measured ones (in Carrier and Wei, arXiv:cond-mat/0403409), while its gaps are usually too narrow, and its spin splittings have had only one test against measurement (Sakano et al., arXiv:1205.3005)."}, "notes": ["The bands, and so the gap, were made self-consistent with spin–orbit coupling, with no atom moved.", "The crystal has an inversion, which with time reversal keeps every level twofold, so no band's spins are split.", "The remaining notes are on the crystal's structure and ground state.", "r²SCAN puts Cu's and Ag's filled d levels too high, so such a compound's gap is typically 0.6 to 1.1 eV too narrow, and can close."], "values": {"r²SCAN_gap_without_the_coupling_eV": 1.43, "r²SCAN_gap_with_the_coupling_eV": 1.42, "valence_top_at": "Γ", "conduction_bottom_at": "L", "valence_spin_splitting_meV": 0, "valence_spin_splitting_coefficient_α_eV_Å": 0, "conduction_spin_splitting_meV": 0, "conduction_spin_splitting_coefficient_α_eV_Å": 0}, "structure": {"cell": {"a": 6.75, "c": 6.672}, "sites": [["La", "2c", "1/3", "2/3", 0], ["Cu", "6k", 0.34, 0, 0.3729], ["S", "6k", 0.3296, 0, 0.7318]], "relaxed_in": "r²SCAN", "starting_structure": "a guess, made by putting other elements into another crystal's structure, and relaxing or resizing it with learned potentials"}, "ground_state": {"method": "r²SCAN", "program": "dft", "energy_above_hull_meV_per_atom": 38, "magnetic_order": "none"}, "notes_on_the_results": {"notes": ["Without the coupling, the valence edge at Γ has three levels within 235 meV. With it, the second pair of levels there lies 21 meV lower than the first, and the third 248 meV lower. The closest fit to one threefold level has a split-off energy of 33 meV. That doesn't count as a value, since unrelated levels can fit so small an energy by chance.", "Without the coupling, the conduction edge isn't a threefold level that lies clear of the other bands, so it gets no split-off energy."]}, "run_times": {"this_property": ["r²SCAN+SOC single point with band energies (14 atoms, 4×4×4 k-mesh, with a search for the band edges over many further k-points): 18 s on 16 vCPUs (AMD EPYC)."]}}